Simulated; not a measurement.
{"what": "Modifying a surface, as before an etch: added Cl, on bare Al(110)", "coverage": "2 Cl atoms in the cell, which is 2.2 per nm², or 1/4 for each (1×1) cell of the unreconstructed face", "series": "The coverage changes, through 1, 2, 4, 6, 8, 12 and 16 in the cell.", "method": "Plane-wave PAW DFT in our DFT code, with a smooth cutoff centred on 570 eV, a shifted 3×4 mesh, a dipole correction, and Gaussian smearing of 0.2 eV, extrapolated to zero. Slabs and gases were relaxed in r²SCAN+rVV10. RPBE and rev-vdW-DF2 are single points on the r²SCAN+rVV10 structures and lattice, and of those only rev-vdW-DF2 has dispersion. The cell keeps the untreated lattice, so a modified layer can be strained. Energies have no zero-point, thermal or spin–orbit terms, and none is a barrier. Each slab's energy had a search for lower electronic states, spin-polarised ones included. Each gas is the lowest of a few shapes, in each functional's own lowest spin, which needn't be the measured ground state.", "starting_surface": "Al₆₄, over 90.0 Å². The slab was cut from the bulk crystal, with 8 atomic layers. The lowest 3 are held at the bulk's places.", "search": "Basin hopping with short anneals, on the learned potentials PET-MAD-XS and PET-MAD-S (1.6), which have no spin, tried 6,229 structures, with the added atoms on the surface, in its bonds and beneath it. The lowest structures with other added elements were also tried here, first on a learned potential. The surface's own atoms could move, but none was added or lost. A structure didn't count if a molecule had come off, if two like added atoms had bonded, if one lay among the held atoms, or if it stood over 6 Å above the starting top. DFT calculated 16 of them and relaxed 8, with PET-MAD-S choosing the optimiser's steps. DFT ranked them without spin, apart from the few that had a search for lower states. The lowest in this cell needn't be the real surface's form, nor one that it can reach.", "known_errors": "This kind's check against measurements passed for structures, and missed for energies and levels. In r²SCAN+rVV10, 25 bond lengths of adatoms on metals, Si and Ge were off by a mean 1.3% (0.03 Å), and the commonest site was right in all 30 layers, though for I on Ni(100) the lowest structure was a rebuilt one, and not the measured overlayer. It overbound H, O, Cl and I on metals by a mean 12% of the bond to the free atom (0.41 eV in 14 cases, against a mark of 8%), and by 28% in the four with a halogen. On those 14, rev-vdW-DF2 erred by 12% and RPBE by 5%. They take the lowest calculated coverage, which can be below the measured one. In r²SCAN+rVV10, eight changes of a work function, ionisation energy or electron affinity were off by a mean 38% (0.51 eV, against a mark of 25%), and 11 of 12 measured signs were right. The largest error was 87% (2.6 eV), for O on diamond, where the search found a rebuilt layer that the real surface needn't have. Against nine measured enthalpies of reactions among main-group gases, the bare electronic energies were off by a mean 2% (0.16 eV) in r²SCAN+rVV10, 8% in RPBE, 5% in rev-vdW-DF2 and 2% in HSE06. Against four of tungsten's fluorides, which also lack spin–orbit coupling, r²SCAN+rVV10 overbound by a mean 7% (0.9 eV). Removal energies haven't been checked against measurements, and aren't etch rates. They can jump by several eV between coverages, with how well the hole heals. Of about 1,600 whose remaining atoms another calculation also reached, a fifth were over 10% lower with the rest in its lowest known form. RPBE's removal energies can be far below the others'. In one test each on Si, TiN and HfO₂, relaxing the slabs in RPBE at its own volume raised them by 1, 5 and 19% (up to 0.65 eV), which closed under a fifth of that difference. A second search, twice as hard and from another seed, ended over 0.05 eV a cell above or below the first in 3 of 78 plain overlayers, and in 33 of 76 rebuilt layers. Those 33 differed by a median 3% of the mean reaction energy (0.04 eV), and four by over 10%. On the same structures and one k-point, VASP differed from our DFT code by a mean 0.7% in both 173 reaction energies (0.01 eV) and 100 removal energies (0.03 eV).", "lowest_structure_in_r²SCAN+rVV10": "The added atoms lie on the surface, and break none of its back bonds.", "reaction_energies_eV (negative is downhill)": [{"reaction": "1/2 Cl₂(g) → Cl(surface)", "mean_from_the_starting_surface": {"r²SCAN+rVV10": -2.55, "RPBE": -2.15, "rev-vdW-DF2": -2.35}, "methods_on_its_sign": "they agree", "mean_from_1_to_2_in_the_cell": {"r²SCAN+rVV10": -2.53, "RPBE": -2.12, "rev-vdW-DF2": -2.33}}, {"reaction": "Cl(g) → Cl(surface)", "mean_from_the_starting_surface": {"r²SCAN+rVV10": -3.86, "RPBE": -3.44, "rev-vdW-DF2": -3.77}, "methods_on_its_sign": "they agree"}, {"reaction": "HCl(g) → Cl(surface) + 1/2 H₂(g)", "mean_from_the_starting_surface": {"r²SCAN+rVV10": -1.59, "RPBE": -1.24, "rev-vdW-DF2": -1.49}, "methods_on_its_sign": "they agree"}], "taking_off_an_atom": {"about": "The energy to take one atom of the surface into the gas, alone or with ligands from within 5 Å. PET-MAD-S ranked up to 12 unlike atoms that have enough within that reach, mostly with only their own and the nearest others, and DFT relaxed what the easiest of those left behind. That had no further search, so each value is an upper bound on its reaction's energy in this cell. A lone atom was taken from a modified site. Bonds and moves are net changes, since a like atom can drop into the hole. Only these products were tried.", "from_this_surface": [{"leaves_as": "AlCl(g)", "its_unpaired_electrons_in_r²SCAN+rVV10": 0, "energy_eV": {"r²SCAN+rVV10": 2.59, "RPBE": 1.71, "rev-vdW-DF2": 2.04}, "methods_on_the_sign": "they agree", "bonds_cut": {"Al–Al": 7, "Al–Cl": 1}, "its_ligands": "It had none of its 1 ligand, and took 1 from other atoms.", "atoms_tried": 5, "largest_move_of_the_rest_Å": 0.19}], "from_the_starting_surface": [{"leaves_as": "Al(g)", "its_unpaired_electrons_in_r²SCAN+rVV10": 1, "energy_eV": {"r²SCAN+rVV10": 3.92, "RPBE": 3.27, "rev-vdW-DF2": 3.48}, "methods_on_the_sign": "they agree", "bonds_cut": {"Al–Al": 7}, "atoms_tried": 3, "largest_move_of_the_rest_Å": 0.09}]}, "the_modified_layer": {"about": "All in r²SCAN+rVV10, as means over each group. For the surface's own atoms, two numbers are the values before and after the modification. Bonds are judged by distance. A back bond joins two of the starting surface's atoms, other than H and terminal groups, and counts as broken once it's 25% longer or another atom has gone into it. ICOHP (more negative for a stronger covalent bond, and not a bond energy) and the bond order ICOBI come from our DFT code's own, still provisional projection, and compare only between bonds of the same elements. Bader's charges are left out where their basins are in doubt. Löwdin's depend on the projection, and show only trends.", "added_atoms": [{"atoms": "2 Cl, bonded to 1 Al", "height_over_those_Å": 2.14, "Bader_charge_e": -0.84, "Löwdin_charge_e": -0.28, "Cl–Al": {"length_Å": 2.137, "ICOHP_eV": -6.73, "ICOBI": 0.83}}], "lowest_and_highest_added_atom_over_the_starting_top_Å": [2.28, 2.29], "mean_distance_to_the_nearest_like_added_atom_Å": {"Cl": 4.93}, "the_surface's_atoms": [{"atoms": "2 Al, bonded to 1 Cl of the added atoms", "rise_Å": 0.15, "Bader_charge_e": [-0.07, 0.82], "change_of_Löwdin_charge_e": 0.27, "back_bonds_an_atom": {"before": 7.0, "kept": 7.0}, "kept_back_bonds": {"to": "Al", "length_Å": [2.789, 2.852], "ICOHP_eV": [-2.21, -1.91], "ICOBI": [0.37, 0.289]}}], "broken_back_bonds_in_the_cell": 0}, "levels_eV": {"work_function_before_and_after": {"r²SCAN+rVV10": [4.18, 5.12], "RPBE": [4.03, 4.96], "rev-vdW-DF2": [4.26, 5.18]}, "its_change": {"r²SCAN+rVV10": 0.94, "RPBE": 0.93, "rev-vdW-DF2": 0.92}}, "other_structures": {"others_that_r²SCAN+rVV10_relaxed_to_within_0.01_to_0.2_eV_a_cell": 5, "some_with_other_sites_or_bonds (which needn't be the next lowest)": [{"r²SCAN+rVV10_energy_above_this_one_eV_a_cell": 0.14, "added_atoms": "2 Cl bonded to 2 Al. Broken bonds of the surface's own: 0."}, {"r²SCAN+rVV10_energy_above_this_one_eV_a_cell": 0.38, "added_atoms": "2 Cl bonded to 1 Al. Broken bonds of the surface's own: 6. New ones: 4."}]}, "structure": {"about": "Relaxed in r²SCAN+rVV10, in Cartesian Å, and without its 40 deepest atoms.", "cell": [[11.281, 0.0, 0.0], [0.0, 7.977, 0.0], [0.0, 0.0, 29.0]], "added": ["Cl 5.68 7.97 14.10", "Cl 2.78 3.98 14.10"], "others": ["Al 5.64 7.97 11.96", "Al 2.82 3.98 11.96", "Al 5.71 3.99 11.78", "Al 2.75 7.98 11.78", "Al 11.28 0.00 11.78", "Al 8.47 3.99 11.78", "Al 8.53 7.98 11.76", "Al 11.21 3.99 11.76", "Al 4.23 5.98 10.57", "Al 4.23 1.99 10.57", "Al 7.06 1.96 10.51", "Al 1.40 5.94 10.51", "Al 7.06 6.02 10.50", "Al 1.40 2.03 10.50", "Al 9.87 5.98 10.43", "Al 9.87 1.99 10.43", "Al 2.83 3.99 9.06", "Al 5.63 7.98 9.05", "Al 5.65 3.99 9.04", "Al 2.81 7.98 9.04", "Al 8.44 3.99 9.01", "Al 0.02 7.98 9.01", "Al 11.26 3.99 8.99", "Al 8.48 7.98 8.99"]}, "run_times": ["r²SCAN+rVV10 relaxation of the starting surface in our DFT code, with other functionals' single points (64 atoms): 290 s on 16 vCPUs (AMD EPYC).", "r²SCAN+rVV10 relaxations of a gas in our DFT code, with other functionals' single points, 6 runs (1 to 2 atoms): 29 to 1,029 s each on 8 vCPUs (AMD EPYC).", "relaxations with the treatment undone, on the learned potential PET-MAD-S (1.6): 43 s on 32 vCPUs (AMD EPYC 9755).", "r²SCAN+rVV10 relaxations of the surfaces that products leave behind, in our DFT code, with other functionals' single points, 2 runs (63 to 64 atoms): 504 to 539 s each on 32 vCPUs (AMD EPYC, AMD EPYC 9755).", "basin hopping on the learned potentials PET-MAD-XS and PET-MAD-S (1.6), 2 runs (66 atoms): 618 to 855 s each on 16 vCPUs (AMD EPYC).", "r²SCAN+rVV10 relaxations of a coverage's candidates in our DFT code, with other functionals' single points (66 atoms): 1,462 s on 32 vCPUs (Intel Xeon).", "relaxations with a learned potential, and not DFT (66 atoms): 1 s on one shared H100."]}